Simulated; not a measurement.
{"formula": "U2SiO8·2H2O", "space_group": "Fddd", "property": "Seebeck coefficient against doping and temperature", "of": {"carriers": "holes"}, "method": {"name": "Boltzmann equation at a constant relaxation time, on HSE06's bands with spin–orbit coupling, as our own script fitted them to its levels and r²SCAN's", "program": "The DFT code and BoltzTraP2 26.3.1", "known_error": "In our only tests with gaps over 1 eV in r²SCAN, on three oxides and TiCoSb, whose gaps reach 2.2 eV, it fell short of all 14 measured coefficients, typically by a third. Our checks add no k-points between the lines that a note describes, so a value can occasionally be off by several times what they show, above all where many bands cross near an edge, as in a supercell."}, "notes": ["Each mass is that of one parabolic band with as many holes and the same conductivity or Seebeck coefficient.", "The values without an axis are for grains of all orientations side by side.", "While one sign of carrier conducts, the coefficient depends on how the relaxation time changes with energy, and not on its length. The second set of values has scattering in proportion to the density of states, which in doped crystals missed measurements by more, nearly always falling short, and sometimes had the wrong sign.", "Doping only moves the Fermi level in the static crystal's bands, which is crude at 10²¹ per cm³. Phonon drag and polarons are left out, and whether the crystal can be so doped or so heated isn't calculated.", "The remaining notes are on the crystal's structure and ground state.", "Where empty 5f levels set the gap, that in r²SCAN can be far narrower than a hybrid functional's, and we haven't tested it against measurement.", "With spin–orbit coupling a gap in r²SCAN is usually too narrow, so it needn't be nearer the real one than the gap without."], "caution": "Some of these results are doubtful; see the notes after them.", "structure": {"origin_choice": 2, "cell": {"a": 8.092, "b": 11.398, "c": 18.774}, "sites": [["U", "16g", 0.125, 0.125, 0.2938], ["H", "32h", 0.0365, 0.0935, 0.4505], ["Si", "8a", 0.125, 0.125, 0.125], ["O", "16g", 0.125, 0.125, 0.4212], ["O", "32h", 0.023, 0.0443, 0.0682], ["O", "32h", 0.0629, 0.2915, 0.5447]], "relaxed_in": "r²SCAN", "starting_structure": "a measured one from the Crystallography Open Database"}, "values": {"net_doping_per_cm3": [1e+18, 1e+19, 1e+20, 1e+21], "seebeck_coefficient_microvolt_per_K": {"300 K": [563, 367, 188, 75], "600 K": [672, 474, 281, 104], "900 K": [717, 518, 321, 128]}, "seebeck_coefficient_with_scattering_by_density_of_states_microvolt_per_K": {"300 K": [489, 293, 114, 33], "600 K": [595, 397, 206, 61], "900 K": [656, 458, 263, 86]}, "seebeck_coefficient_by_axis_microvolt_per_K": {"a": {"300 K": [560, 364, 186, 78], "600 K": [671, 473, 280, 102], "900 K": [713, 515, 318, 122]}, "b": {"300 K": [566, 370, 192, 86], "600 K": [682, 484, 291, 112], "900 K": [724, 525, 328, 132]}, "c": {"300 K": [562, 366, 181, 38], "600 K": [653, 455, 260, 86], "900 K": [704, 506, 310, 126]}}, "conductivity_over_relaxation_time_1e18_per_ohm_m_s": {"300 K": [0.016, 0.16, 1.4, 10], "600 K": [0.012, 0.12, 1.1, 8.6], "900 K": [0.0086, 0.086, 0.84, 6.7]}, "conductivity_over_relaxation_time_by_axis_1e18_per_ohm_m_s": {"a": {"300 K": [0.014, 0.13, 1.2, 9.0], "600 K": [0.0099, 0.099, 0.95, 7.4], "900 K": [0.0073, 0.073, 0.71, 5.7]}, "b": {"300 K": [0.022, 0.21, 2.0, 16], "600 K": [0.017, 0.17, 1.6, 14], "900 K": [0.013, 0.13, 1.3, 11]}, "c": {"300 K": [0.012, 0.12, 1.1, 6.0], "600 K": [0.0078, 0.078, 0.74, 4.8], "900 K": [0.0054, 0.054, 0.52, 3.8]}}, "fermi_level_below_the_valence_band_top_eV": {"300 K": [-0.1, -0.04, 0.03, 0.15], "600 K": [-0.28, -0.16, -0.03, 0.13], "900 K": [-0.48, -0.3, -0.12, 0.09]}, "conductivity_mass_in_electron_masses": {"300 K": [1.8, 1.8, 1.9, 2.7], "600 K": [2.4, 2.4, 2.5, 3.3], "900 K": [3.3, 3.3, 3.4, 4.2]}, "seebeck_mass_in_electron_masses": {"300 K": [1.7, 1.7, 1.9, 2.6], "600 K": [2.0, 2.0, 2.0, 1.9], "900 K": [1.9, 1.9, 1.9, 1.6]}, "highest_power_factor_over_relaxation_time_1e10_W_per_m_K2_s": {"300 K": 6.5, "600 K": 12, "900 K": 13}, "doping_at_that_power_factor_per_cm3": {"300 K": 6e+20, "600 K": 4e+20, "900 K": 5e+20}, "seebeck_coefficient_at_that_power_factor_microvolt_per_K": {"300 K": 95, "600 K": 168, "900 K": 189}, "with_a_coefficient_of_at_least_100_microvolt_per_K": {"highest_power_factor_over_relaxation_time_1e10_W_per_m_K2_s": {"300 K": 6.5}, "doping_at_that_power_factor_per_cm3": {"300 K": 5e+20}, "seebeck_coefficient_at_that_power_factor_microvolt_per_K": {"300 K": 101}}, "gap_of_these_bands_eV": 3.78}, "ground_state": {"method": "r²SCAN", "program": "dft", "energy_above_hull_meV_per_atom": 4, "magnetic_order": "none"}, "notes_on_the_results": {"notes": ["Those differ slightly, which adds to the error of any difference between the runs, and can by itself fail a check.", "The bands are r²SCAN's, corrected by a fit to HSE06's own levels at 46 k-points. Near the edges the fit misses a point that is left out of it by about 7 meV, on average.", "The bands have a gap of 3.78 eV, against a gap of 2.03 eV in r²SCAN with spin–orbit coupling. HSE06 places f bands only roughly, so these results would be unreliable if the narrow f bands of U lay near a band edge, which this calculation doesn't tell.", "Within 0.3 eV of their top, the valence bands have maxima at Γ (one valley).", "The sums count the calculated bands' states within 1.2 eV of the band edges, with BoltzTraP2's limit on the Fermi function's argument (fd._FD_XMAX) set to 60. For the second set, our script finds the mean squared velocity at each energy in bins of 0.005 meV, on up to eight randomly shifted k-meshes.", "BoltzTraP2 interpolated the bands from 261 k-points that symmetry leaves distinct, and misses further points near the edges by about 1 meV. The crystal's lattice planes lie up to 9.4 Å apart, so each k-point near a band edge was put on a line of 16 across the zone, at right angles to those planes. As a check, the sums were repeated with lines of half as many, and with a Fourier series that is smoother from one line to the next, each time with other random shifts. That changes the given tables of Seebeck coefficients and conductivities by 4% or less, with a coefficient's size taken as at least 86 μV/K and at most 500.", "The highest power factor is sought among the dopings of 10¹⁷ to 10²¹ per cm³ that give the coefficient the carriers' own sign, and leave the Fermi level within 0.5 eV of the gap. At 300 K its coefficient is under 100 μV/K in size, so the carriers' own conduction of heat would leave a poor thermoelectric."]}, "run_times": {"this_property": ["r²SCAN+SOC single point with band energies, 4 runs (34 atoms, 32 k-points): from 22 s (bands at 24 k-points) to 68 s (bands at 28 k-points) on 16 vCPUs, summing to 3.2 min.", "Gaussian-process model of a hybrid's correction to the bands, 4 runs: 1 to 2 s each on 4 vCPUs (AMD EPYC), summing to 6 s.", "HSE06+SOC single point with band energies, 6 runs (34 atoms, 12 k-points, light settings): from 8.2 min (bands at 5 k-points) to 36 min (bands at 9 k-points) on 32 vCPUs (Intel Xeon), summing to 99 min.", "r²SCAN+SOC single point with band energies, 3 runs (34 atoms, 32 k-points): from 5.8 min to 17 min (both of those: bands at 70 k-points) on 16 vCPUs (Intel Xeon), summing to 29 min.", "BoltzTraP2, band interpolation and Boltzmann transport, 3 runs (34 atoms, 22 bands): from 18 s to 22 s (both of those: 261 irreducible k-points) on 4 vCPUs (AMD EPYC), summing to 59 s.", "BoltzTraP2, band interpolation and search for valleys (34 atoms, 22 bands, 58 irreducible k-points): 3 s on 4 vCPUs (AMD EPYC).", "Together these used 61 vCPU-hours."]}}